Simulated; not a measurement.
{"formula": "Rb2Ge2Se5", "space_group": "C2/c", "property": "band gap", "method": {"name": "HSE06, without phonons or spin–orbit coupling, but for the values that name the coupling", "program": "dft", "known_error": "In our tests on 150 semiconductors to which it gave 1 to 4 eV, HSE06 missed the measured gap by 0.3 eV on average, and was up to about 1 eV too narrow in ionic ones."}, "notes": ["Coordinates of k are in the reciprocal axes of the conventional cell."], "caution": "The crystal's structure or ground state is in some doubt; see the notes after the results.", "structure": {"cell": {"a": 16.034, "b": 16.036, "c": 9.392, "beta": 106.86}, "sites": [["Rb", "8f", 0.1343, 0.0742, 0.1225], ["Rb", "8f", 0.1556, 0.3654, 0.3891], ["Ge", "8f", 0.0683, 0.2025, 0.6165], ["Ge", "8f", 0.1074, 0.3736, 0.9096], ["Se", "4e", 0, 0.5387, 0.25], ["Se", "4e", 0, 0.8888, 0.25], ["Se", "8f", 0.0417, 0.2843, 0.05], ["Se", "8f", 0.1223, 0.1228, 0.4656], ["Se", "8f", 0.1789, 0.2858, 0.7743], ["Se", "8f", 0.2113, 0.4489, 0.0735]], "relaxed_in": "r²SCAN+rVV10", "starting_structure": "a calculated one from the Materials Project"}, "values": {"band_gap_eV": 2.57, "gap_type": "direct", "valence_top_at": "Γ", "conduction_bottom_at": "Γ", "least_direct_gap_eV": 2.57, "band_gap_with_spin_orbit_eV": 2.55}, "ground_state": {"method": "r²SCAN+rVV10", "program": "dft", "energy_above_hull_meV_per_atom": 0, "band_gap_eV": 1.99, "magnetic_order": "none"}, "notes_on_the_results": {"notes": ["The valence bands are as high at the zone-boundary point k = (0, 0, 0.5), to within 0.01 eV.", "The gap with spin–orbit coupling is HSE06's, less the 0.02 eV that the coupling takes from the gap in r²SCAN on this structure.", "The remaining notes are on the crystal's structure and ground state.", "Learned potentials relaxed some other structures of this formula and put them higher, and DFT didn't calculate them, so one may still be lower."]}, "run_times": {"this_property": ["HSE06 single point with band energies (36 atoms, 3 k-points, bands at 6 k-points): 49 s on 32 vCPUs (AMD EPYC).", "r²SCAN single point, 2 runs (36 atoms): 12 s (12 k-points) and 16 s (40 k-points) on 16 vCPUs (AMD EPYC).", "r²SCAN single point with band energies, 3 runs (36 atoms, 12 k-points): from 25 s (bands at 26 k-points) to 53 s (bands at 15 k-points) on 16 vCPUs, summing to 1.9 min.", "r²SCAN+SOC single point with band energies (36 atoms, 12 k-points, with a search for the band edges over many further k-points): 72 s on 16 vCPUs (AMD EPYC).", "Together these used 84 vCPU-minutes.", "Of these, the runs added for a study of the band edges with spin–orbit coupling (methods run: r²SCAN, r²SCAN+SOC) used 58 vCPU-minutes.", "A calculation may also rest on runs that weren't added for it."]}}